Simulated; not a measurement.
{"formula": "FrNpTe2", "space_group": "P6_3/mmc", "property": "Mössbauer parameters", "of": {"nucleus": "237Np"}, "method": {"name": "r²SCAN+rVV10", "program": "dft", "known_error": "In our tests its isomer shifts missed 6 measured ones by 6 mm/s on average, of a range of 92."}, "notes": ["The parameters are for atoms at rest. They are calculated with harder PAW data than usual. Velocities are for the γ ray of 59.54 keV. The coupling is eQVzz, for the ground level's tabulated quadrupole moment Q of +3886 mb (Stone, IAEA, INDC(NDS)-0833, 2021).", "The isomer shift is against NpAl₂, from the density at the nucleus by a straight line that is fitted to the measured shifts of 6 sites. So few sites, of which only one is in a metal, make the known error itself unsure. The one of Np(VI) was missed by 16 mm/s when it was left out of the fit. We haven't compared this nucleus's calculated couplings with measured ones.", "Spin–orbit coupling is left out, which can move the gradients at and beside Np and Te. In our tests it moved some heavy elements' by next to nothing, and Bi's in Bi₂Se₃ by over half.", "The gradients are those of the magnetic state, whose order, uneven filling of the orbitals or slight distortion can give a site a gradient or an asymmetry that the structure's symmetry forbids.", "The remaining notes are on the crystal's structure and ground state.", "Nearly all the compounds of Fr from which the hull is built are copies of like elements' compounds, so a missing competing phase is likelier than usual.", "A partly filled 5f shell has several states in r²SCAN, and a calculation can end in one that is up to 0.1 eV per atom above the lowest, with another gap and another ranking of the magnetic orders.", "The ground state's moments on neptunium are the spins alone, without the orbital moments that spin–orbit coupling brings. The real moments on neptunium, and their order, may be quite different, or they may vanish.", "With moments on an open 5f shell, the gap in r²SCAN+rVV10 was typically one to two thirds of HSE06's in our tests, both without spin–orbit coupling, which may narrow them.", "With spin–orbit coupling a gap in r²SCAN+rVV10 is usually too narrow, so it needn't be nearer the real one than the gap without.", "r²SCAN+rVV10 can choose the wrong magnetic order, or give one to a crystal that really has none."], "caution": "The crystal's structure or ground state is in some doubt; see the notes after the results.", "values": {"sites": {"Np": {"isomer_shift_mm_per_s": 25, "quadrupole_coupling_mm_per_s": null}}}, "structure": {"cell": {"a": 4.627, "c": 18.071}, "sites": [["Fr", "2c", "1/3", "2/3", 0.25], ["Np", "2a", 0, 0, 0], ["Te", "4f", "1/3", "2/3", 0.5959]], "relaxed_in": "r²SCAN+rVV10", "starting_structure": "a guess, made by putting other elements into another crystal's structure, with its cell estimated from like compounds, by learned potentials and a fit to DFT's volumes"}, "ground_state": {"method": "r²SCAN+rVV10", "program": "dft", "energy_above_hull_meV_per_atom": 0, "magnetic_order": "ferromagnetic", "kind_of_order_is_decided_in_this_method": false}, "notes_on_the_results": {"notes": ["At Np the calculation gives a quadrupole coupling eQVzz of +8.86 mm/s, from Vzz = +4.53 at 67° to its shortest bond (to Te) and η = 0.09, with Vzz in 10²¹ V/m².", "No quadrupole coupling is given as a value, since the f shell may be partly filled, and this calculation can't be relied on for which of its orbitals are filled.", "No hyperfine field is given, since at Np it usually comes mostly from the 5f electrons' orbital moment, which needs spin–orbit coupling.", "The remaining notes are on the crystal's structure and ground state.", "The magnetic order is undecided, since an order that lay near or below parallel spins in rougher runs has no final run on this structure.", "A distortion to a lower symmetry strains the crystal by up to 0.2% and shifts atoms by up to 0.02 Å, which is averaged out in the structure that is given."]}, "run_times": {"this_property": ["r²SCAN+rVV10 single point with electric field gradients (16 atoms, 56 k-points, spin-polarised, 800 eV cutoff): 8.1 min on 16 vCPUs (AMD EPYC)."]}}